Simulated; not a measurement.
{"material": "amorphous Si₇₁P₁₈Ca₁₁ oxide", "nominal_atomic_percent": {"Ca": 3.69, "O": 66.44, "P": 6.04, "Si": 23.83}, "how_its_cells_were_made": "The learned potential PET-MAD-S 1.6 cooled 6 melts of about 100 atoms (starting temperature 3900 to 4400 K) at 85 to 96 K/ps, with its pressure corrected to DFT's, to 45% of their starting temperature, and then to 300 K in a few ps. VASP, in r²SCAN+rVV10 without spin, then relaxed each glass's atoms and volume at 0 K. Springs kept the hot anions from pairing. So fast a quench leaves more disorder than a real glass has, and the composition may really crystallise or unmix.", "cell": "Number 4 of 6. One cell's values scatter about the glass's.", "atoms_in_the_cell": {"Ca": 4, "O": 67, "P": 6, "Si": 24}, "structure": {"method": "A learned potential's quench, last relaxed in r²SCAN+rVV10 by our DFT code.", "cubic_cell_side_angstrom": 11.387, "positions_angstrom": {"Ca": [[3.56, 7.13, 10.3], [7.1, 7.13, 10.54], [2.01, 0.39, 6.19], [11.18, 5.54, 10.78]], "O": [[1.26, 10.0, 8.91], [3.7, 2.79, 9.98], [8.69, 2.73, 10.57], [9.93, 4.94, 3.04], [2.3, 6.21, 7.69], [9.92, 0.4, 5.1], [10.26, 0.87, 0.19], [7.46, 1.09, 4.56], [10.05, 9.3, 8.55], [2.59, 4.77, 5.48], [9.57, 2.76, 4.29], [6.79, 6.08, 6.47], [4.56, 7.38, 6.65], [2.93, 2.25, 4.89], [6.05, 10.43, 0.43], [2.99, 3.96, 2.91], [7.1, 0.3, 7.1], [8.33, 8.59, 0.24], [10.19, 1.05, 9.08], [3.07, 0.16, 8.22], [7.96, 0.24, 10.38], [4.93, 2.47, 3.19], [6.22, 3.94, 10.51], [3.6, 9.26, 9.43], [8.77, 6.76, 4.73], [4.01, 8.99, 4.72], [1.99, 4.75, 10.36], [0.25, 0.08, 2.26], [10.26, 3.24, 8.03], [4.37, 9.7, 2.23], [5.18, 7.9, 0.31], [0.11, 10.34, 6.63], [5.43, 1.99, 5.81], [9.23, 9.52, 2.49], [9.12, 0.88, 2.55], [8.86, 7.26, 7.39], [2.17, 6.98, 3.07], [11.29, 5.65, 8.44], [2.97, 1.67, 1.75], [8.7, 7.07, 2.16], [9.11, 9.48, 6.07], [1.29, 7.31, 9.7], [0.47, 1.53, 7.22], [7.85, 4.18, 8.56], [2.41, 3.6, 7.88], [0.66, 3.62, 4.17], [11.08, 7.19, 3.5], [2.8, 9.43, 7.02], [0.52, 7.87, 7.38], [4.34, 0.1, 4.34], [2.16, 10.47, 3.63], [4.57, 4.91, 7.23], [4.54, 3.55, 0.99], [5.75, 11.0, 9.24], [5.58, 6.64, 8.95], [5.7, 1.48, 11.1], [0.81, 2.52, 9.53], [9.17, 4.87, 6.37], [8.01, 2.57, 6.6], [8.54, 5.37, 10.79], [10.93, 2.66, 2.02], [0.43, 6.49, 1.22], [7.45, 9.31, 8.2], [6.83, 8.73, 2.25], [5.3, 9.91, 6.83], [11.2, 9.7, 4.23], [0.82, 8.83, 1.98]], "P": [[0.88, 7.27, 2.42], [0.95, 6.7, 8.36], [3.77, 2.83, 2.13], [2.8, 10.11, 8.52], [11.19, 2.06, 8.42], [8.35, 8.59, 1.76]], "Si": [[10.36, 10.29, 5.44], [2.97, 4.85, 7.05], [5.47, 6.26, 7.41], [8.85, 8.85, 7.55], [0.15, 9.36, 7.93], [5.02, 2.92, 10.91], [10.63, 3.54, 3.36], [9.22, 1.22, 10.43], [5.56, 9.12, 1.27], [4.46, 1.69, 4.54], [2.24, 3.7, 4.35], [6.97, 1.49, 6.05], [0.7, 10.1, 2.96], [6.37, 10.47, 7.87], [4.19, 8.87, 6.3], [8.37, 6.26, 6.2], [8.99, 1.26, 4.11], [2.27, 3.46, 9.51], [3.74, 10.13, 3.62], [9.62, 6.5, 3.37], [8.82, 3.7, 7.39], [10.51, 1.1, 1.75], [6.36, 0.08, 10.66], [7.84, 4.08, 10.18]]}}, "density": {"method": "The volume that VASP's r²SCAN+rVV10 gave after the learned potential's quench.", "known_error": "It was 4% from the measured density (root mean square) in 45 oxide glasses and dense films.", "g_per_cm3": 2.35}, "thermal_conductivity": {"method": "Calculated by the harmonic theory of Allen and Feldman, in r²SCAN+rVV10 without spin, by our plane-wave PAW DFT code. That relaxed the cell's atoms again at its volume, to 0.003 eV/Å, and found its force constants by perturbation theory, at 500 eV and Γ. They were interpolated to 4×4×4 wavevectors, with the long-ranged forces of the Born charges. A mode's diffusivity sums its couplings to the others by the heat flux, and we gave that sum's delta function a Gaussian's standard deviation of 1.4 meV, which is four spacings of the lower half of the modes. The modes have Bose–Einstein statistics, and the structure is frozen at every temperature. Anharmonicity, the long free paths of sound waves, any electrons' heat and a film's interfaces are left out.", "known_error": "It usually reads low, and it failed its check on films. For about 55 bulk oxide glasses at room temperature, it gave a median 0.8 of the measured value, and 0.65 to 1.1 for eight in ten. About a quarter of those were measured as diffusivities, which we multiplied by our own heat capacities. For 19 oxide and nitride films the median was 0.8 too, but that range was 0.5 to 1.6, and it predicted the changes between one laboratory's films no better than assuming none. In–Zn and In–Ga–Zn oxides read 0.45 to 0.75, and no oxide of Hf or Zr could be checked. Other temperatures are nearly unchecked, and the cold values can be much lower still, as Si₃N₄'s was at 100 K.", "cautions": ["Some of these results are doubtful; see the notes after them."], "at_300_k_w_per_m_k": 0.839, "along_x_y_and_z_at_300_k_w_per_m_k": [0.951, 0.807, 0.76], "by_temperature_w_per_m_k": {"100 K": 0.451, "150 K": 0.604, "200 K": 0.708, "250 K": 0.783, "300 K": 0.839, "400 K": 0.917, "500 K": 0.966, "600 K": 0.998}, "notes_on_the_results": {"cautions": ["In this cell, some interpolated modes away from Γ are imaginary, and are left out."]}}, "dielectric_response": {"method": "Perturbation theory in r²SCAN+rVV10 by our DFT code, on a shifted 2×2×2 mesh, with the ions' part from the harmonic modes at Γ. One soft mode can dominate that part in a cell.", "known_error": "These weren't themselves checked against measurements. In 356 oxide cells both constants were a median 2% above those of a method in VASP, whose static constant erred by about 25% against measured oxides. That one was 1.6 to 1.8 times too high for five of nine films with much La or Zr, and only 0.4 to 0.6 of the four highest measured constants, those of Nb₂O₅, SrTa₂O₆, LaLuO₃ and a bismuth borate.", "electronic_dielectric_constant": 2.25, "static_dielectric_constant": 5.7, "mean_born_charges_e": {"Ca": 2.35, "O": -1.6, "P": 3.25, "Si": 3.27}}, "run_times": ["r²SCAN+rVV10 relaxation, perturbation theory with a field and Allen–Feldman sums in our DFT code (101 atoms): 516 s on 16 vCPUs (Intel Xeon)."]}